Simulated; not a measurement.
{"formula": "CaBiCrO5", "space_group": "P2_1/c", "property": "refractive index and optical absorption", "method": {"name": "r²SCAN+U by independent particles, moved to HSE06's gap, without excitons, local fields, phonons or spin–orbit coupling", "program": "dft", "known_error": "We have no test on magnets, and in our tests on 54 other crystals with direct gaps over 1.2 eV, it missed the refractive index measured below the gap by 3% on average."}, "notes": ["HSE06 can hold up moments and open a false gap in a compound that is really a metal, as many with one d electron or a mixed valence are.", "The onsets share the error of HSE06's gap. In our tests on 44 magnetic insulators of 3d metals, HSE06 missed the measured gap, mostly an edge of absorption, by 0.7 eV on average, and was usually too wide.", "Coordinates of k are in the reciprocal axes of the conventional cell.", "The remaining notes are on the crystal's structure and ground state.", "r²SCAN+U can choose the wrong magnetic order, or give one to a crystal that really has none."], "caution": "Some of these results are doubtful; see the notes after them.", "values": {"refractive_index_at_long_wavelengths": 2.07, "electronic_permittivity": 4.3, "refractive_index_at_589_nm": 2.34, "refractive_index_at_589_nm_by_polarisation": {"at 3° from a": 2.07, "nearly perpendicular to the ab plane": 2.34, "along b": 2.59}, "birefringence_at_long_wavelengths": 0.194, "birefringence_at_589_nm": 0.521, "abbe_number": null, "onset_of_direct_absorption_at_1_per_μm_eV": 2.29, "onset_above_band_gap_eV": 0.07, "onset_of_direct_absorption_at_10_per_μm_eV": 2.37, "direct_absorption_at_589_nm_per_μm": 0, "efficiency_of_an_ideal_solar_cell_0.5_μm_thick_by_direct_absorption_percent": 9.7}, "structure": {"cell": {"a": 5.691, "b": 11.777, "c": 8.041, "beta": 109.51}, "sites": [["Ca", "4e", 0.0473, 0.092, 0.1887], ["Bi", "4e", 0.4606, 0.093, 0.8289], ["Cr", "4e", 0.3286, 0.6448, 0.0226], ["O", "4e", 0.1931, 0.7254, 0.5064], ["O", "4e", 0.2547, 0.5588, 0.1722], ["O", "4e", 0.2492, 0.5757, 0.8262], ["O", "4e", 0.273, 0.0229, 0.0134], ["O", "4e", 0.3676, 0.178, 0.4074]], "relaxed_in": "r²SCAN+U (U = 1 eV on Cr)", "starting_structure": "a calculated one from the Alexandria database"}, "ground_state": {"method": "r²SCAN+U", "program": "dft", "energy_above_hull_meV_per_atom": 52, "magnetic_order": "ferromagnetic", "kind_of_order_is_decided_in_this_method": false}, "notes_on_the_results": {"notes": ["Every transition is moved up by 1.68 eV, which makes the least direct gap 2.28 eV, as in HSE06. The band gap in HSE06 is 2.22 eV, and without phonons nothing is absorbed between the two.", "The transition across r²SCAN+U's least direct gap, at a point near k = (0.28, 0, −0.23), is forbidden or nearly so: its Kane energy 2|p|²/m is under 0.01 eV. No transition at that point up to 3.0 eV higher has a mean Kane energy of 1 eV. But absorption is strong just above that gap, so the transition across the least direct gap doesn't describe the edge.", "The polarisations' onsets lie close together: their spread, from where one reaches 1 per μm to where all do, is 0.07 eV.", "Up to 9 eV, the mean ε₂, smoothed by 0.1 eV, has peaks of 4.0 at 2.5 eV, 1.7 at 4.3 eV and 2.2 at 5.1 eV.", "The mean index doesn't rise from 656 nm to 486, where it is 2.23 and 2.18, so it has no Abbe number.", "Sunlight (AM1.5G) offers 10.3 mA/cm² above the band gap of 2.22 eV, of which a film 500 nm thick on a mirror, with no reflection at its front, absorbs 5.6 by direct transitions. With only the radiative loss of a perfect absorber with that gap, a film's efficiency would be 9.7%. That is as uncertain as the absorption near the edge.", "The shift exceeds the gap that it corrects, so the strength of the absorption near the edge is uncertain. Where that absorption is strong, the index is uncertain too, even at long wavelengths. In a magnet one shift for all transitions is crude, and those within an ion's own shell, which colour many such crystals, are missing. If p, d or f levels of Bi form a band edge, spin–orbit coupling mixes them, which can brighten a weak or forbidden transition, though not one that parity forbids.", "The remaining notes are on the crystal's structure and ground state.", "The magnetic order is undecided, since the lowest states are too close to rank with confidence.", "The gap depends on the order: in r²SCAN+U and on the same k-points, another state, with opposed spins and no net moment, has a gap that is 0.07 eV wider.", "The ground state's band edges weren't searched for again with spin–orbit coupling, so its gap with that may be too wide.", "In our tests on oxides of tetravalent or pentavalent Cr, so narrow a gap in r²SCAN with a U was typically a quarter of HSE06's. So it may be several times too narrow, though the only one that we could set against measurement was too wide."]}, "run_times": {"this_property": ["HSE06 single point with band energies (32 atoms, 18 k-points, bands at 10 k-points, spin-polarised): 90 s on 32 vCPUs (AMD EPYC).", "r²SCAN+U single point with independent-particle optics (32 atoms, 108 k-points, 284 bands, k·p interpolation between the k-points, spin-polarised): 3.0 min on 16 vCPUs (AMD EPYC).", "r²SCAN+U single point with independent-particle optics (32 atoms, 108 k-points, 1 k-point for the optics, 82 empty bands, spin-polarised): 2.0 min on 16 vCPUs (AMD EPYC).", "Together these used 2.1 vCPU-hours."]}}